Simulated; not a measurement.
{"formula": "SrFe2Cl8", "space_group": "C2/c", "property": "refractive index and optical absorption", "method": {"name": "r²SCAN+U+rVV10 by independent particles, moved to HSE06's gap, without excitons, local fields, phonons or spin–orbit coupling", "program": "dft", "known_error": "We have no test on magnets, and in our tests on 54 other crystals with direct gaps over 1.2 eV, it missed the refractive index measured below the gap by 3% on average."}, "notes": ["In a magnet one shift for all transitions is crude, and those within an ion's own shell, which colour many such crystals, are missing. Local fields would lower the index and the absorption most for light polarised perpendicular to its chains.", "The onsets share the error of HSE06's gap. In our tests on 44 magnetic insulators of 3d metals, HSE06 missed the measured gap, mostly an edge of absorption, by 0.7 eV on average, and was usually too wide.", "The remaining notes are on the crystal's structure and ground state.", "In our tests on five chlorides and bromides, the gap in r²SCAN with a U was up to 1.5 eV too narrow.", "r²SCAN+U+rVV10 can choose the wrong magnetic order, or give one to a crystal that really has none."], "caution": "The crystal's structure or ground state is in some doubt; see the notes after the results.", "values": {"refractive_index_at_long_wavelengths": 1.8, "electronic_permittivity": 3.23, "refractive_index_at_589_nm": 1.86, "refractive_index_at_589_nm_by_polarisation": {"nearly perpendicular to the bc plane": 1.79, "at 10° from c": 1.86, "along b": 1.93}, "birefringence_at_long_wavelengths": 0.104, "birefringence_at_589_nm": 0.136, "abbe_number": 15, "onset_of_direct_absorption_at_1_per_μm_eV": 3.64, "onset_above_band_gap_eV": 0.04, "onset_of_direct_absorption_at_10_per_μm_eV": 3.72, "direct_absorption_at_589_nm_per_μm": 0, "efficiency_of_an_ideal_solar_cell_0.5_μm_thick_by_direct_absorption_percent": 0.8}, "structure": {"cell": {"a": 16.172, "b": 9.243, "c": 10.84, "beta": 131.02}, "sites": [["Sr", "4e", 0, 0.0358, 0.25], ["Fe", "8f", 0.0975, 0.2684, 0.0548], ["Cl", "8f", 0.0707, 0.1661, 0.6123], ["Cl", "8f", 0.1078, 0.4824, -0.011], ["Cl", "8f", 0.1485, 0.2543, 0.3012], ["Cl", "8f", 0.194, 0.1087, 1.0403]], "relaxed_in": "r²SCAN+U+rVV10 (U = 2.5 eV on Fe)", "starting_structure": "a calculated one from the Alexandria database"}, "ground_state": {"method": "r²SCAN+U+rVV10", "program": "dft", "energy_above_hull_meV_per_atom": 56, "magnetic_order": "antiferromagnetic"}, "notes_on_the_results": {"notes": ["Every transition is moved up by 0.89 eV, which makes the least direct gap 3.61 eV, as in HSE06. That is also its band gap, to within 0.02 eV.", "The transition across r²SCAN+U+rVV10's least direct gap is weak: its Kane energy 2|p|²/m is 0.02 eV, as a mean over polarisations. That is summed over the 4 transitions within about 0.03 eV of the lowest. The first transition at that point whose mean Kane energy is 1 eV or more lies 2.63 eV higher.", "The polarisations' onsets lie close together: their spread, from where one reaches 1 per μm to where all do, is 0.04 eV.", "Up to 11 eV, the mean ε₂, smoothed by 0.1 eV, has peaks of 3.5 at 4.1 eV, 1.5 at 6.2 eV and 2.1 at 7.0 eV.", "The remaining notes are on the crystal's structure and ground state.", "The crystal's relaxation moved far from the starting structure.", "Another structure of this formula, one built by analogy with a form of SrAl₂Cl₈, in space group I4_1/acd, lies 5 meV per atom below the crystal."]}, "run_times": {"this_property": ["HSE06 single point with band energies (44 atoms, 4 k-points, bands at 6 k-points, spin-polarised): 1.8 min on 32 vCPUs (Intel Xeon).", "r²SCAN+U+rVV10 single point with independent-particle optics (44 atoms, 36 k-points, 18-point k-mesh for the optics, 472 bands, k·p interpolation between the k-points, spin-polarised): 3.1 min on 16 vCPUs (AMD EPYC).", "r²SCAN+U+rVV10 single point with independent-particle optics (44 atoms, 36 k-points, 1 k-point for the optics, 152 empty bands, spin-polarised): 2.0 min on 16 vCPUs (AMD EPYC).", "Together these used 2.3 vCPU-hours."]}}